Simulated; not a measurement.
{"material": "amorphous Si₅₅N₂₈C₁₂H₅ at 2.424 g/cm³", "family": "covalent amorphous films", "design": {"base": "Si", "second": "H", "second_percent": 5, "third": "C", "third_percent": 12, "fourth": "N", "fourth_percent": 28, "packing": 91}, "nominal_atomic_percent": {"C": 12.0, "H": 5.0, "N": 28.0, "Si": 55.0}, "method": "One cell of this glass, which learned potentials quenched from the melt and DFT then relaxed. One cell's values scatter about the glass's. Springs hindered gas molecules from forming while it was hot, and where there is Si they also hinder any O from bonding to C or H. The density is an input. So fast a quench leaves far more dangling bonds than a real film has, and the composition may really crystallise or unmix. VASP then calculated the cells in r²SCAN+rVV10 at one k-point, without spin. A cell counts as relaxed if no force is over 0.15 eV/Å. A learned potential proposes how the ions follow a strain or a field, and directions in which it slides are pinned. That can leave one cell's modulus a fifth too high. The moduli are Voigt's averages, an upper bound. Neighbours are counted within 0.4 Å of the sum of their covalent radii but not across four-membered rings, and their means are over the atoms other than hydrogen. The mean bond length averages each kind of bond's median, and leaves out bonds to hydrogen. The formation energy is from the elements' crystals and molecules, whose runs had their own cutoff and k-meshes, with no correction. The electrons' responses are plain r²SCAN's. The spectrum is of independent electrons on a finer mesh, with the empty bands raised by HSE06's shift. The index is at 633 nm, from ε∞ in a finite field, with that spectrum's dispersion. A defect's absorption can pull a cell's index below √ε∞.", "check_against_measurements": {"summary": "Against measurements on deposited films, at their measured densities, this method's mean error, and its root-mean-square error in a change, were: Young's modulus 15% high and 31% (9 cases, and 4 with no value); index 31% high and 76% (10 cases, and 7 with no value); dielectric constant κ 4% low and 23% (13 cases, and 1 with no value). Over amorphous materials of all sorts, they were 1% high and 2% for 50 bond lengths, and 1% high and 13% for 53 coordination numbers. The index did no better than predicting no change. No formation energy or thermal conductivity was compared.", "properties": {"Young's modulus": {"bar": "missed, with an error in a change of 31%, against a bar of 22% and 143% for predicting no change", "least_change_taken_as_resolved": "37%"}, "dielectric constant κ": {"bar": "missed, with an error in a change of 23%, against a bar of 15% and 40% for predicting no change", "least_change_taken_as_resolved": "27%"}, "mean bond length": {"bar": "missed, with an error in a change of 2.7% among films, against a bar of 2% and 22% for predicting no change", "least_change_taken_as_resolved": "4%"}, "mean coordination number": {"bar": "missed, with an error in a change of 13% (15% among films), against a bar of 10% and 69% for predicting no change", "least_change_taken_as_resolved": "17%"}}, "failed": {"refractive index": "an error in a change of 76%, against a bar of 3.5% and 18% for predicting no change"}}, "atoms_in_the_cell": {"C": 12, "H": 5, "N": 29, "Si": 56}, "density_g_per_cm3": 2.424, "youngs_modulus_gpa": 145.587, "mean_coordination": 3.619, "mean_bond_length_angstrom": 1.944, "formation_energy_ev_per_atom": -0.37, "pressure_gpa": -2.055, "static_dielectric_constant": 11.136, "refractive_index": 2.765, "bulk_modulus_gpa": 74.864, "shear_modulus_gpa": 61.905, "electronic_dielectric_constant": 6.888, "hse06_gap_between_levels_at_gamma_ev": 1.216, "failures": [], "structure_from_the_learned_potential": {"cubic_cell_side_angstrom": 11.339, "positions_angstrom": {"C": [[4.882, 9.439, 5.934], [8.857, 3.856, 7.157], [9.035, 0.01, 5.493], [3.163, 0.096, 1.306], [7.166, 8.783, 1.353], [3.571, 2.979, 0.447], [3.583, 8.822, 10.674], [2.637, 11.06, 4.363], [6.271, 0.875, 6.874], [10.097, 7.933, 4.527], [7.95, 0.098, 2.643], [8.118, 9.638, 9.88]], "H": [[5.179, 4.367, 4.522], [8.312, 2.567, 1.404], [7.684, 4.508, 0.594], [1.588, 4.819, 5.125], [4.112, 6.79, 6.673]], "N": [[4.572, 1.794, 4.724], [8.072, 0.394, 11.287], [0.25, 7.388, 6.918], [10.649, 2.789, 9.375], [10.764, 8.367, 9.59], [7.521, 9.697, 7.098], [10.774, 5.581, 8.896], [3.676, 8.244, 3.697], [7.437, 9.177, 4.375], [1.826, 6.99, 9.268], [5.855, 1.621, 1.565], [8.732, 0.896, 8.363], [5.58, 10.681, 0.177], [1.325, 1.169, 8.444], [3.483, 0.212, 7.104], [6.613, 7.497, 8.572], [5.264, 10.48, 3.052], [8.924, 6.733, 7.177], [7.828, 5.131, 9.229], [1.302, 4.65, 10.748], [0.894, 9.754, 0.354], [2.09, 2.28, 5.817], [5.443, 10.133, 8.737], [10.693, 11.27, 10.006], [1.654, 9.839, 8.889], [3.51, 0.314, 9.894], [10.863, 1.965, 6.788], [1.331, 1.813, 11.068], [1.558, 3.827, 8.07]], "Si": [[1.438, 8.309, 6.0], [2.747, 8.458, 9.05], [4.103, 9.776, 4.199], [9.653, 2.349, 7.945], [6.165, 1.938, 5.394], [8.098, 5.143, 3.649], [0.312, 9.806, 10.039], [3.258, 4.274, 8.183], [7.123, 6.762, 7.014], [2.757, 7.994, 2.353], [1.043, 10.444, 5.155], [2.633, 5.7, 10.177], [5.539, 2.694, 7.6], [2.996, 1.305, 11.233], [2.506, 0.018, 8.517], [0.283, 1.389, 9.81], [0.219, 7.119, 8.656], [1.141, 2.345, 7.23], [9.144, 9.624, 4.537], [3.23, 1.018, 5.545], [9.016, 8.405, 1.378], [7.387, 6.67, 9.918], [6.643, 8.791, 5.838], [0.369, 4.207, 9.343], [8.225, 1.159, 4.172], [8.956, 11.332, 9.848], [9.545, 10.448, 2.433], [10.696, 0.879, 5.435], [9.201, 8.165, 10.353], [2.592, 9.669, 0.719], [4.956, 0.095, 1.627], [7.951, 0.061, 7.006], [0.914, 2.703, 2.674], [6.856, 9.864, 2.913], [1.787, 3.347, 0.491], [9.552, 4.38, 5.399], [7.561, 1.316, 1.311], [0.389, 10.193, 1.989], [7.079, 4.41, 7.695], [9.232, 6.978, 3.181], [6.899, 9.195, 8.611], [10.203, 6.798, 6.0], [9.231, 5.355, 8.217], [3.928, 7.201, 0.301], [6.737, 4.926, 1.667], [2.052, 3.533, 4.536], [0.533, 8.347, 3.758], [4.953, 3.137, 1.617], [3.654, 8.207, 6.804], [4.281, 3.34, 3.895], [10.164, 2.598, 3.871], [1.961, 0.424, 2.712], [6.28, 7.123, 0.728], [4.585, 10.334, 10.203], [5.065, 10.847, 7.181], [7.202, 10.174, 0.049]]}}, "structure_relaxed_by_dft": {"cubic_cell_side_angstrom": 11.339, "positions_angstrom": {"C": [[4.885, 9.461, 5.925], [8.829, 3.853, 7.129], [9.032, 0.053, 5.496], [3.172, 0.139, 1.274], [7.152, 8.783, 1.354], [3.571, 3.007, 0.158], [3.586, 8.811, 10.668], [2.644, 11.06, 4.346], [6.245, 0.918, 6.923], [10.093, 7.995, 4.559], [7.947, 0.122, 2.61], [8.126, 9.612, 9.872]], "H": [[5.127, 4.376, 4.333], [8.33, 2.595, 1.379], [7.819, 4.53, 0.694], [1.571, 4.82, 5.144], [4.171, 6.816, 6.652]], "N": [[4.55, 1.84, 4.691], [8.065, 0.396, 11.258], [0.258, 7.392, 6.924], [10.63, 2.768, 9.392], [10.78, 8.309, 9.625], [7.515, 9.718, 7.086], [10.809, 5.531, 8.842], [3.809, 8.22, 3.662], [7.423, 9.227, 4.376], [1.857, 6.955, 9.237], [5.853, 1.65, 1.49], [8.754, 0.888, 8.352], [5.583, 10.68, 0.161], [1.264, 1.079, 8.421], [3.475, 0.223, 7.092], [6.632, 7.486, 8.567], [5.263, 10.529, 3.04], [8.927, 6.731, 7.179], [7.839, 5.126, 9.229], [1.261, 4.676, 10.802], [0.902, 9.77, 0.361], [2.09, 2.285, 5.826], [5.444, 10.119, 8.729], [10.677, 11.223, 10.009], [1.63, 9.788, 8.876], [3.476, 0.259, 9.857], [10.886, 2.035, 6.789], [1.297, 1.799, 11.05], [1.691, 3.689, 8.281]], "Si": [[1.417, 8.355, 6.025], [2.748, 8.445, 9.037], [4.121, 9.791, 4.181], [9.646, 2.367, 7.946], [6.13, 1.971, 5.4], [7.907, 5.31, 3.776], [0.303, 9.771, 10.052], [3.355, 3.784, 8.992], [7.13, 6.762, 7.008], [2.856, 8.018, 2.336], [1.032, 10.459, 5.161], [2.613, 5.728, 10.225], [5.594, 2.676, 7.662], [2.966, 1.267, 11.162], [2.469, 11.3, 8.477], [0.246, 1.349, 9.798], [0.235, 7.085, 8.65], [1.179, 2.337, 7.276], [9.128, 9.673, 4.551], [3.227, 1.026, 5.521], [9.012, 8.4, 1.383], [7.397, 6.661, 9.925], [6.639, 8.806, 5.832], [0.378, 4.167, 9.373], [8.198, 1.185, 4.161], [8.949, 11.307, 9.831], [9.523, 10.445, 2.429], [10.708, 0.929, 5.443], [9.207, 8.136, 10.37], [2.604, 9.694, 0.719], [4.962, 0.122, 1.6], [7.946, 0.082, 7.012], [0.901, 2.694, 2.688], [6.843, 9.878, 2.895], [1.745, 3.331, 0.482], [9.516, 4.43, 5.354], [7.566, 1.344, 1.267], [0.375, 10.25, 1.984], [7.084, 4.402, 7.71], [9.21, 7.002, 3.214], [6.911, 9.184, 8.6], [10.205, 6.812, 5.999], [9.238, 5.343, 8.212], [3.944, 7.197, 0.29], [6.758, 4.94, 1.663], [2.027, 3.532, 4.553], [0.514, 8.427, 3.773], [4.958, 3.167, 1.454], [3.669, 8.218, 6.761], [4.214, 3.329, 3.764], [10.16, 2.609, 3.886], [1.987, 0.444, 2.697], [6.287, 7.108, 0.713], [4.589, 10.313, 10.193], [5.059, 10.856, 7.186], [7.21, 10.174, 0.039]]}}, "run_times": ["melt and quenches on learned NEPs in LAMMPS, and an anneal on PET-MAD-S 1.6, 6 runs (102 to 105 atoms): 3,298 to 4,857 s each on 4 vCPUs (AMD EPYC).", "r²SCAN+rVV10 relaxation in VASP, 6 runs (102 to 105 atoms): 415 to 811 s each on 16 vCPUs (AMD EPYC, Intel Xeon).", "r²SCAN response to a field in VASP, 2 runs (102 to 103 atoms): 1,237 to 2,216 s each on 16 vCPUs (AMD EPYC).", "r²SCAN+rVV10 force constants in VASP, 2 runs (102 to 103 atoms): 883 to 918 s each on 16 vCPUs (AMD EPYC).", "r²SCAN+rVV10 elastic constants in VASP, 6 runs (102 to 105 atoms): 656 to 1,304 s each on 16 vCPUs (AMD EPYC, Intel Xeon).", "HSE06 levels in VASP, 4 runs (102 to 105 atoms): 112 to 143 s each on 16 vCPUs (AMD EPYC, Intel Xeon).", "r²SCAN optical spectrum in VASP, 4 runs (102 to 105 atoms): 280 to 819 s each on 16 vCPUs (AMD EPYC, Intel Xeon).", "r²SCAN response to a field in VASP, with no result, 2 runs: 106 to 5,703 s each on 16 vCPUs (AMD EPYC)."]}